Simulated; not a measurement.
{"formula": "K2Np2PuSe6", "space_group": "C2/m", "property": "Mössbauer parameters", "of": {"nucleus": "237Np"}, "method": {"name": "r²SCAN+rVV10", "program": "dft", "known_error": "In our tests its isomer shifts missed 6 measured ones by 6 mm/s on average, of a range of 92."}, "notes": ["The parameters are for atoms at rest. They are calculated with harder PAW data than usual. Velocities are for the γ ray of 59.54 keV. The coupling is eQVzz, for the ground level's tabulated quadrupole moment Q of +3886 mb (Stone, IAEA, INDC(NDS)-0833, 2021).", "The isomer shift is against NpAl₂, from the density at the nucleus by a straight line that is fitted to the measured shifts of 6 sites. So few sites, of which only one is in a metal, make the known error itself unsure. The one of Np(VI) was missed by 16 mm/s when it was left out of the fit. We haven't compared this nucleus's calculated couplings with measured ones.", "Spin–orbit coupling is left out, which can move the gradients at and beside Np and Pu. In our tests it moved some heavy elements' by next to nothing, and Bi's in Bi₂Se₃ by over half.", "The gradients are those of the magnetic state, whose order, uneven filling of the orbitals or slight distortion can give a site a gradient or an asymmetry that the structure's symmetry forbids.", "The remaining notes are on the crystal's structure and ground state.", "A partly filled 5f shell has several states in r²SCAN, and a calculation can end in one that is up to 0.1 eV per atom above the lowest, with another gap and another ranking of the magnetic orders.", "The ground state's moments on neptunium and plutonium are the spins alone, without the orbital moments that spin–orbit coupling brings. The real moments on neptunium and plutonium, and their order, may be quite different, or they may vanish.", "r²SCAN puts the filled 5f levels of neptunium and plutonium too high and the empty ones too low, which can close a gap, and then makes its magnetic order unreliable.", "r²SCAN+rVV10 can give a metal moments that are too large, or that the real one lacks, and can choose the wrong order."], "caution": "The crystal's structure or ground state is in some doubt; see the notes after the results.", "values": {"sites": {"Np": {"isomer_shift_mm_per_s": 15, "quadrupole_coupling_mm_per_s": null}}}, "structure": {"cell": {"a": 7.316, "b": 12.619, "c": 8.005, "beta": 107.51}, "sites": [["K", "4g", 0, 0.1676, 0], ["Np", "4h", 0, 0.3338, 0.5], ["Pu", "2c", 0, 0, 0.5], ["Se", "4i", 0.2622, 0, 0.2941], ["Se", "8j", 0.2347, 0.1653, 0.7055]], "relaxed_in": "r²SCAN+rVV10", "starting_structure": "a calculated one from the Alexandria database"}, "ground_state": {"method": "r²SCAN+rVV10", "program": "dft", "energy_above_hull_meV_per_atom": 17, "magnetic_order": "ferromagnetic"}, "notes_on_the_results": {"notes": ["At Np the calculation gives a quadrupole coupling eQVzz of +24.80 mm/s, from Vzz = +12.7 at 55° to its shortest bond (to Se) and η = 0.02, with Vzz in 10²¹ V/m².", "No quadrupole coupling is given as a value, since the f shell may be partly filled, and this calculation can't be relied on for which of its orbitals are filled.", "No hyperfine field is given, since at Np it usually comes mostly from the 5f electrons' orbital moment, which needs spin–orbit coupling.", "The remaining notes are on the crystal's structure and ground state.", "The gap depends on the magnetic order: on the k-points of the final runs in r²SCAN+rVV10, an order with opposed spins at +19.9 meV per Np or Pu atom has a gap of about 0.6 eV, where the given order has none."]}, "run_times": {"this_property": ["r²SCAN+rVV10 single point with electric field gradients, 2 runs (11 atoms, spin-polarised, 800 eV cutoff): 18 min (567 k-points) and 18 min (294 k-points) on 32 vCPUs (AMD EPYC)."]}}